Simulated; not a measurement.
{"formula": "Hf3Ge2", "space_group": "P4/mbm", "property": "relaxed structure and ground state", "method": {"name": "PBE0", "program": "dft", "in_general": "The crystal is relaxed with density functional theory in a plane-wave PAW code, using PBE0, a hybrid functional with a quarter of exact exchange, with spin. DFT starts from a learned potential's guess (PET-MAD or PET-OMat) where that lies near the starting structure, and from the starting structure too where the guess goes far. A few collinear magnetic orders are tried wherever a moment survives, and the relaxation keeps the starting symmetry unless such an order lowers it. All this is at 0 K, for perfectly ordered crystals, without zero-point energy, spin–orbit coupling, a Hubbard U or long-range dispersion forces. Here r²SCAN relaxes each crystal first and searches its magnetic orders. PBE0 then relaxes it again on a coarser k-mesh, and its energy is corrected to the usual mesh by the change that r²SCAN shows between the two. In HSE06, where we tested it, that leaves an error of about 2 meV per atom in an insulator, and up to 20 in a metal. Where both functionals give a crystal no moments and a gap of over 0.15 eV, and r²SCAN shows that the coarser mesh displaces its structure, that is corrected in the same way."}, "notes": ["PBE0 began from r²SCAN's result, and ran on a coarser k-mesh. Its energy is corrected to the usual mesh by the change that r²SCAN shows between the two, which in a metal leaves it uncertain by 5 to 20 meV per atom."], "values": {"volume_Å3_per_atom": 18.83, "density_g_per_cm3": 12.01, "formation_energy_eV_per_atom": -0.779, "band_gap_eV": 0.0, "magnetic_order": "none"}, "structure": {"cell": {"a": 7.119, "c": 3.715}, "sites": [["Hf", "2a", 0, 0, 0], ["Hf", "4h", 0.1695, 0.6695, 0.5], ["Ge", "4g", 0.369, 0.869, 0]], "relaxed_in": "PBE0", "starting_structure": "a calculated one from the Materials Project", "before_relaxation": {"space_group": "P4/mbm", "cell": {"a": 7.1, "c": 3.701}, "sites": [["Hf", "2a", 0, 0, 0], ["Hf", "4h", 0.17, 0.67, 0.5], ["Ge", "4g", 0.3695, 0.8695, 0]]}}, "notes_on_the_results": {"notes": ["Relaxed Hf₃Ge₂: space group P4/mbm, 10 atoms in the primitive cell, 18.83 Å³ per atom, 12.01 g/cm³", "Neighbours: Hf1 has 4 Ge at 2.79 Å and 10 Hf (8 at 3.23 and 2 at 3.72 Å). Hf2 has 6 Ge (2 at 2.74 and 4 at 2.85 Å) and 5 Hf (4 at 3.23 and 1 at 3.41 Å). Ge has 1 Ge at 2.64 Å and 8 Hf (2 at 2.74, 2 at 2.79 and 4 at 2.85 Å).", "Formation energy: −0.779 eV per atom, from hcp Hf (space group P6_3/mmc) and Ge (space group Fd-3m).", "Magnetism: no moments. No lower state with moments came from a search in r²SCAN.", "r²SCAN had relaxed the crystal to 18.75 Å³ per atom.", "Band gap (PBE0): none, so it is a metal."]}, "run_times": {"this_calculation": ["r²SCAN single point, 10 runs (10 atoms): from 6 s (64 k-points) to 18 s (180 k-points, spin-polarised, light settings) on 4 vCPUs (AMD EPYC), summing to 2.0 min.", "r²SCAN single point, 4 runs (spin-polarised, light settings): from 10 s (10 atoms, 180 k-points) to 20 s (20 atoms, 96 k-points) on 16 vCPUs (AMD EPYC), summing to 67 s.", "r²SCAN relaxation, 2 runs (10 atoms, 192 k-points, spin-polarised, 5 steps): 16 s each on 16 vCPUs (AMD EPYC).", "PBE0 relaxation (10 atoms, 64 k-points, 4 steps): 5.6 min on 16 vCPUs (Intel Xeon).", "Together these used 2.1 vCPU-hours."]}}